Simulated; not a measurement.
{"formula": "Cs2RbInP2", "space_group": "Ibam", "property": "self-trapping of a carrier as a small polaron", "of": {"carrier": "hole"}, "method": {"name": "r²SCAN+rVV10 supercell at one k-point, searched from several distortions in PBEsol, with the carrier's self-interaction avoided by taking its energy from an orbital of the distorted, neutral cell and its forces from a run with a twentieth of it, and corrected for the cell's size", "program": "VASP 6.6.1, with our DFT code for the permittivities, and pydefect 0.10.1 for the correction", "known_error": "In 34 cases in oxides and halides, of which only three were free holes, it agreed with measurement on whether a carrier traps itself."}, "notes": ["A starting distortion around a single atom was calculated for P, and for no other element.", "The remaining notes are on the crystal's structure and ground state.", "The gap in r²SCAN+rVV10 is typically 20 to 30% too narrow, by our tests."], "structure": {"cell": {"a": 7.793, "b": 15.658, "c": 6.931}, "sites": [["Cs", "8j", 0.2345, 0.3218, 0], ["Rb", "4a", 0, 0, 0.25], ["In", "4b", 0.5, 0, 0.25], ["P", "8j", 0.1808, 0.5909, 0]], "relaxed_in": "r²SCAN+rVV10", "starting_structure": "a calculated one from the Alexandria database"}, "values": {"trapping_energy_eV": 0.0}, "ground_state": {"method": "r²SCAN+rVV10", "program": "our DFT code", "energy_above_hull_meV_per_atom": 0, "magnetic_order": "none"}, "notes_on_the_results": {"notes": ["The supercell has 48 atoms, and its images lie 10.4 Å apart. In that cell, at one mean-value k-point, away from Γ, VASP relaxed one starting distortion with PBEsol, and then with r²SCAN+rVV10 the lowest that stayed localised. In r²SCAN+rVV10, at that k-point, the undistorted cell's highest filled orbital is 77% on P, 14% on Rb and 7% on Cs, counting only what lies within spheres about the atoms.", "No self-trapped hole was found. Held on and around one P (one with 5 Cs, 2 In and 2 Rb neighbours), it costs 0.04 eV more than a free hole at the valence-band top, and is on the verge of spreading out. So the trapping energy is given as 0, though that cost is within this method's error. A large polaron, wider than the cell, isn't ruled out."]}, "run_times": {"this_property": ["Our DFT code, r²SCAN single point, 2 runs (12 atoms): 11 s (24 k-points) and 16 s (96 k-points) on 4 vCPUs (Intel Xeon).", "Our DFT code, r²SCAN single point with band energies, 2 runs (12 atoms, 24 k-points): 16 s (bands at 20 k-points) and 22 s (bands at 30 k-points) on 4 vCPUs (Intel Xeon).", "Our DFT code, r²SCAN DFPT Γ-point phonons, permittivity and Born charges with their ground state (12 atoms, 48 k-points, further k-points of its own for the field's response): 43 s on 16 vCPUs (AMD EPYC).", "pydefect, finite-size charge corrections, 2 runs: 3 to 7 s each on 4 vCPUs (Intel Xeon)."]}}